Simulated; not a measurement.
{"title": "Selective deposition: the packing of a layer of SiMe(NMe₂)₃ [tris(dimethylamino)(methyl)silane] on amorphous Al₂O₃ with 7.2 OH per nm²", "series": [{"series": "Selective deposition: a layer of SiMe(NMe₂)₃ [tris(dimethylamino)(methyl)silane] on each surface", "what_changes": "the surface"}, {"series": "Selective deposition: a layer of each inhibitor on amorphous Al₂O₃ with 7.2 OH per nm²", "what_changes": "the inhibitor"}], "layer": "a layer of SiC₅H₁₅N₂ from SiMe(NMe₂)₃, held by Si–O bonds, in place of some of the face's H", "equation": "SiMe(NMe₂)₃ + H* → SiC₅H₁₅N₂* + C₂H₇N", "notation": "A star marks what is bound to the surface.", "method": {"slab": "The slab was cut from a glass that the learned potential PET-MAD-S 1.6 quenched from the melt, and that r²SCAN+rVV10 relaxed to zero stress. Its lower part is held, and carries three split water molecules. That potential placed the water, and annealed the slab, and r²SCAN+rVV10 then chose among several forms. For this record DFT relaxed all but the 52 held atoms of the slab's 111 (Al₃₆H₁₄O₆₁), in a periodic cell of 10.36 by 10.70 Å at 90° (1.11 nm²) that is 30 Å high.", "dft": "Plane-wave PAW DFT, with a cutoff of 540 eV (around which the plane waves fade out), the Γ point alone, Gaussian smearing of 0.01 eV and a dipole correction. Each gas is one molecule in a box, at the same cutoff. Structures were converged on r²SCAN+rVV10's own forces, nearly always to 0.04 eV/Å, and to 0.1 unless a doubt says otherwise, by our optimiser, in which a learned potential only chooses the next point. Each energy is then a single point with a search for lower electronic states, magnetic ones included. The values in HSE06-D3(BJ), optB88-vdW, rev-vdW-DF2 and ωB97M-V are such single points on r²SCAN+rVV10's structures, and not those methods' own minima or saddles.", "form": "Its form is the product of a first reaction on the clean face: exchange of its NMe₂ with the face's O–H.", "search": "Molecules were added one at a time, from 261 starts in all, which the potential PET-MAD (PET-MAD-S 1.6, learned from r²SCAN without spin), with D3(BJ) added, relaxed and ranked. In that search each took the lowest site that was left, and the earlier ones kept theirs, though DFT may have preferred other sites at each coverage. The best were also annealed from 450 K with a second learned potential. At each listed coverage DFT took a few steps from the best few of each search, and relaxed the lowest. A lower packing may exist.", "lower_forms": "In r²SCAN+rVV10, the search for a molecule's loss from this layer found the cell with 2 molecules 0.10 eV lower. DFT relaxed each such form, in which molecules or protons have moved. The energies below are the lowest forms', but the structures, their other properties and the run times are the first search's."}, "known_errors": ["This method's transition states missed our check against measurements: r²SCAN+rVV10 put 18 of 19, mostly of small molecules on silicon and metals, lower against the gas than experiments do, and was off by 0.38 eV on average (76% of their mean size, or 3.7 decades in a rate at 250 °C), and rev-vdW-DF2 by 0.30 eV (59%). A second check judged r²SCAN+rVV10's mean errors by pass marks that we fixed beforehand. Its measurements are mostly of small molecules, and its desorptions mostly of weakly bound ones, near 200 K. The 55 free-energy barriers to desorption from metals were 22% off, mostly too high, which passes, but is no better than guessing one value for all (rev-vdW-DF2 was 30% off, mostly too low, and misses). Without Au and Ag r²SCAN+rVV10's error is 32%, which would miss. The 31 on bare oxides and graphite were 18% off, which passes (rev-vdW-DF2 was 29% off, and misses). The 20 prefactors of desorption were 1.5 decades off, mostly too high, which only just passes, but is no better than guessing one value for all. The 16 free-energy barriers to a first reaction on metals were 26% off, mostly too low, which misses (rev-vdW-DF2 was 26% off, mostly too low, and misses). The 14 free-energy barriers to a layer's decomposition on metals were 51% off, mostly too high, which misses, and is no better than guessing one value for all (rev-vdW-DF2 was 50% off, and misses). The worst was four times too high, in a perfect layer that left its fragments no free site, and 3 more layers gave no value. The 10 chances that a precursor reacts at a collision were 4.2 decades off, too high in 8, which misses, and is no better than guessing one value for all (rev-vdW-DF2 was 4.0 decades off, too high in 8, and misses). About half of those references are our estimates from the dose that saturates a face, whereas the calculation is for its best site. The 12 chances that H₂ or CH₄ reacts at a collision with a metal were 1.6 decades off, too high in 12, which passes (rev-vdW-DF2 was 1.0 decades off, too high in 10, and passes). The 43 full layers' densities were 27% off, which misses. On metals the outcome was right for 42 of 43 molecules that react on heating, and 18 of 27 that leave whole, which misses. Another 5 of its slowest cases hadn't ended. No rate was checked for a precursor of Mo, Ru or Hf, on a native oxide, or for any precursor on a layer.", "Of 30 random early layers that were searched again, twice as hard and from another seed, 28 (nine on conductors) were compared in r²SCAN+rVV10, as the other two had since been given another form. The full layer's count changed in 10 (36%), by one molecule in seven and by two in three, so its density is rough. At the same coverage the mean energy of adding moved by 0.05 eV on average (4% of its mean size), either way. The first molecule's moved by over 0.1 eV in five, and by 0.69 eV (32%) at most.", "This is one patch of 1.1 nm² of one glass, whose sites differ from each other and from other patches'.", "Every molecule takes one form, that of the first on the clean face, and counts only if it lies about as close to the face as that. Later reactions, such as further bonds to the face or cross-links, are left out, as are the barriers to adding each molecule. The cell holds a whole number of molecules, so the density comes in steps of 0.90 per nm². A real layer has disorder and gaps that so small a cell can't show.", "Energies are electronic ones, extrapolated to no smearing, with no zero-point, thermal or entropy terms and no spin–orbit coupling. They hold for this slab and coverage, and the slab's size wasn't varied for this case.", "These are calculated steps on ideal slabs, and no forecast of whether or where a film grows, even where the methods agree. A rule that we built on such steps called 22 of 50 published cases of selective deposition rightly (44%), where always saying “no selectivity” gets 25.", "The Al₂O₃ slab isn't in its lowest form. The values here count from the slab as it was prepared, unless they say otherwise."], "coverages": {"about": "An energy of adding is the equation's, for each molecule that was added since the row before, and is negative where that is favourable. Heights are those of each molecule's top atom above the clean face's four highest heavy atoms. The hidden share and the widest opening (a circle's diameter) are of the molecules' van der Waals spheres, seen from straight above. The spacing is the mean distance to the nearest molecule's foot. Charges are Bader's, for each molecule's largest fragment. All but the energies are r²SCAN+rVV10's.", "in_order": [{"molecules": 0, "per_nm2": 0.0, "protons_on_the_face": {"O–H": 8}, "dipole_e_Å": -0.24, "levels_from_the_vacuum_eV": {"highest_filled": -6.73, "lowest_empty": -2.13}}, {"molecules": 1, "per_nm2": 0.9, "energy_of_adding_eV": {"r²SCAN+rVV10": -1.54, "rev-vdW-DF2": -1.4, "optB88-vdW": -1.62, "HSE06-D3(BJ)": -1.61, "ωB97M-V": -1.51}, "bonds_to_the_face": {"Si–O": {"for_each_molecule": 1.0, "mean_Å": 1.6}}, "hydrogen_bonds": {"the face's O–H to its N": {"for_each_molecule": 1.0, "mean_Å": 1.64}}, "heights_Å": [4.6], "spacing_Å": 10.4, "hidden_share": 0.39, "widest_opening_Å": 6.6, "charge_e": 0.9, "protons_on_the_face": {"O–H": 7}, "dipole_e_Å": -0.02, "levels_from_the_vacuum_eV": {"highest_filled": -4.94, "lowest_empty": -1.77}}, {"molecules": 2, "per_nm2": 1.8, "is": "the full layer", "bonds_to_the_face": {"Si–O": {"for_each_molecule": 1.0, "mean_Å": 1.61}}, "hydrogen_bonds": {"the face's O–H to its N": {"for_each_molecule": 0.5, "mean_Å": 1.62}}, "heights_Å": [4.0, 4.3], "spacing_Å": 6.1, "hidden_share": 0.8, "widest_opening_Å": 2.5, "charge_e": 0.86, "protons_on_the_face": {"O–H": 6}, "dipole_e_Å": -0.01, "levels_from_the_vacuum_eV": {"highest_filled": -4.72, "lowest_empty": -1.75}}, {"molecules": 3, "per_nm2": 2.7, "is": "one more than the full layer", "energy_of_adding": "In r²SCAN+rVV10 it's -0.38 eV between the first search's packings, and -0.28 between the lowest forms found. What lowered one of the two cells may lower the other too, so it probably lies between those.", "bonds_to_the_face": {"Si–O": {"for_each_molecule": 1.0, "mean_Å": 1.61}}, "hydrogen_bonds": {"the face's O–H to its N": {"for_each_molecule": 0.7, "mean_Å": 1.92}}, "heights_Å": [4.5, 4.9, 5.0], "spacing_Å": 5.0, "hidden_share": 0.95, "widest_opening_Å": 1.3, "charge_e": 0.85, "protons_on_the_face": {"O–H": 5}, "dipole_e_Å": -0.06, "levels_from_the_vacuum_eV": {"highest_filled": -4.78, "lowest_empty": -1.8}}]}, "full_layer": {"criterion": "By our own criterion the layer is full once further molecules would each gain over 0.7 eV less than the first, on average. That includes 0.2 eV, as its first molecule lies deeper than in the separate calculation on the clean face. The rest is the least limit that we use.", "molecules": 2, "per_nm2": 1.8, "count_by_each_method_among_the_listed_coverages": {"r²SCAN+rVV10": 2, "rev-vdW-DF2": 2, "optB88-vdW": 2, "HSE06-D3(BJ)": 2, "ωB97M-V": 2}}, "values": [{"quantity": "the energy of adding the first molecule", "eV": {"r²SCAN+rVV10": -1.54, "rev-vdW-DF2": -1.4, "optB88-vdW": -1.62, "HSE06-D3(BJ)": -1.61, "ωB97M-V": -1.51}, "agreement": "The slab's 5 methods with dispersion agree on the sign, and span 0.22 eV, or 14% of r²SCAN+rVV10's value."}, {"quantity": "the mean energy of adding a molecule, up to the full layer", "eV": {"r²SCAN+rVV10": -1.51, "rev-vdW-DF2": -1.35, "optB88-vdW": -1.61, "HSE06-D3(BJ)": -1.59, "ωB97M-V": -1.53}, "agreement": "The slab's 5 methods with dispersion agree on the sign, and span 0.26 eV, or 17% of r²SCAN+rVV10's value."}], "structure": {"about": "The full layer as r²SCAN+rVV10 relaxed it, in Å, without the hydrogens on carbon. The vacuum lies along +z.", "cell_in_the_plane": [[10.36, 0.0], [-0.07, 10.7]], "molecules": ["Si 9.81 3.28 18.71; C 10.32 2.11 20.08; C 11.84 5.02 17.89; N 10.68 4.76 18.71; C 10.43 5.80 19.68; C 7.54 4.89 18.46; N 8.15 3.69 18.98; C 7.24 2.92 19.79", "Si 3.21 9.22 18.06; C 1.86 9.32 19.35; C 5.64 8.03 17.86; N 4.64 8.59 18.75; C 4.77 8.10 20.11; C 4.54 11.68 18.06; N 3.54 10.85 17.42; C 2.33 11.63 17.14"], "atoms_of_the_face_that_they_are_bonded_to": "O 10.09 2.54 17.29; O 2.75 8.42 16.75"}, "run_times": ["search for a layer's packing with the learned potential PET-MAD and D3(BJ), 4 runs (134 to 203 atoms): 528 to 768 s each on 32 vCPUs (AMD EPYC, Intel Xeon).", "r²SCAN+rVV10 relaxation, with the learned potential PET-MAD choosing the steps, 3 runs (111 to 133 atoms): 24 to 156 s each on 16 vCPUs (AMD EPYC, Intel Xeon).", "r²SCAN+rVV10 single point, with a search for lower electronic states, 6 runs (111 to 177 atoms): 44 to 204 s each on 16 vCPUs (AMD EPYC, Intel Xeon).", "anneals by molecular dynamics, and relaxations with a learned potential, and not DFT, 3 runs (133 to 177 atoms): 124 to 197 s each on one shared H100.", "r²SCAN+rVV10 start of a relaxation, with the learned potential PET-MAD choosing the steps, 15 runs (133 to 177 atoms): 31 to 621 s each on 16 vCPUs (AMD EPYC, Intel Xeon).", "r²SCAN+rVV10 relaxation of a molecule in the DFT code, with the learned potential PET-MAD choosing the steps (32 atoms): 31 s on 16 vCPUs (AMD EPYC).", "r²SCAN+rVV10 single point of a molecule in the DFT code, with a search for lower electronic states (32 atoms): 33 s on 16 vCPUs (AMD EPYC).", "r²SCAN+rVV10 relaxation of a molecule in the DFT code, with the learned potential PET-MAD choosing the steps (10 atoms): 23 s on 8 vCPUs (AMD EPYC).", "r²SCAN+rVV10 single point of a molecule in the DFT code, with a search for lower electronic states (10 atoms): 22 s on 8 vCPUs (AMD EPYC).", "search for a layer's weakest molecule with the learned potential PET-MAD and D3(BJ) (157 atoms): 78 s on 16 vCPUs (AMD EPYC).", "rev-vdW-DF2 single point, with a search for lower electronic states, 5 runs (111 to 177 atoms): 30 to 76 s each on 16 vCPUs (AMD EPYC, Intel Xeon).", "optB88-vdW single point, with a search for lower electronic states, 5 runs (111 to 177 atoms): 28 to 227 s each on 16 vCPUs (AMD EPYC, Intel Xeon).", "HSE06-D3(BJ) single point, with a search for lower electronic states (111 atoms): 16 s on one H200.", "ωB97M-V single point, with a search for lower electronic states (111 atoms): 22 s on one H200.", "HSE06-D3(BJ) single point, with a search for lower electronic states, 4 runs (133 to 177 atoms): 143 to 294 s each on 16 vCPUs (AMD EPYC).", "ωB97M-V single point, with a search for lower electronic states, 4 runs (133 to 177 atoms): 374 to 446 s each on 16 vCPUs (AMD EPYC).", "rev-vdW-DF2 single point of a molecule in the DFT code, with a search for lower electronic states (32 atoms): 23 s on 16 vCPUs (AMD EPYC).", "optB88-vdW single point of a molecule in the DFT code, with a search for lower electronic states (32 atoms): 70 s on 16 vCPUs (Intel Xeon).", "HSE06-D3(BJ) single point of a molecule in the DFT code, with a search for lower electronic states (32 atoms): 43 s on 16 vCPUs (AMD EPYC).", "ωB97M-V single point of a molecule in the DFT code, with a search for lower electronic states (32 atoms): 308 s on 16 vCPUs (Intel Xeon).", "rev-vdW-DF2 single point of a molecule in the DFT code, with a search for lower electronic states (10 atoms): 61 s on 8 vCPUs (Intel Xeon).", "optB88-vdW single point of a molecule in the DFT code, with a search for lower electronic states (10 atoms): 19 s on 8 vCPUs (AMD EPYC).", "HSE06-D3(BJ) single point of a molecule in the DFT code, with a search for lower electronic states (10 atoms): 53 s on 8 vCPUs (Intel Xeon).", "ωB97M-V single point of a molecule in the DFT code, with a search for lower electronic states (10 atoms): 121 s on 8 vCPUs (Intel Xeon)."]}